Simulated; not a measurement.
{"formula": "LaFeAl3", "space_group": "Pm-3m", "property": "magnetic ordering temperature, exchange couplings and magnons", "method": {"name": "r²SCAN linear response, with a classical Monte Carlo", "program": "The DFT code and UppASD 6.0.2"}, "notes": ["The spins are turned slightly, with all the electrons free to relax, and the energy is mapped on E = −Σ J e·e over pairs of unit vectors, so a positive J favours parallel spins.", "The model leaves out anisotropy, which can hold a collinear order against a small gain.", "The Curie–Weiss temperature is much rougher than an ordering temperature, and can have the wrong sign where couplings compete.", "A coupling's neighbours are the number of such pairs that an atom of its first site has, on average.", "The remaining notes are on the crystal's structure and ground state.", "r²SCAN puts the magnetic metals Cr, Fe and Co too low in energy beside many of their compounds, so one that has been made can seem unstable, most of all where that element is among its competing phases.", "r²SCAN can give a metal moments that are too large, or that the real one lacks, and can choose the wrong order."], "caution": "Some of these results are doubtful; see the notes after them.", "structure": {"cell": {"a": 4.584}, "sites": [["La", "1a", 0, 0, 0], ["Fe", "1b", 0.5, 0.5, 0.5], ["Al", "3c", 0, 0.5, 0.5]], "relaxed_in": "r²SCAN", "starting_structure": "a calculated one from the Alexandria database"}, "values": {"neel_temperature_K": null, "mean_field_temperature_K": null, "curie_weiss_temperature_K": -48, "model_keeps_the_order": false, "magnon_bandwidth_meV": null, "mean_spins_with_what_they_induce_μB": {"Fe": 0.77}, "chief_couplings": [{"pair": "Fe–Fe", "distance_Å": 4.58, "neighbours": 2, "spins": "opposed", "J_meV": 17.2}, {"pair": "Fe–Fe", "distance_Å": 4.58, "neighbours": 4, "spins": "parallel", "J_meV": 0.5}, {"pair": "Fe–Fe", "distance_Å": 6.48, "neighbours": 4, "spins": "parallel", "J_meV": -12.4}, {"pair": "Fe–Fe", "distance_Å": 6.48, "neighbours": 8, "spins": "opposed", "J_meV": -0.9}, {"pair": "Fe–Fe", "distance_Å": 7.94, "neighbours": 8, "spins": "opposed", "J_meV": -10.1}, {"pair": "Fe–Fe", "distance_Å": 9.17, "neighbours": 4, "spins": "parallel", "J_meV": 7.7}, {"pair": "Fe–Fe", "distance_Å": 9.17, "neighbours": 2, "spins": "parallel", "J_meV": 3.2}, {"pair": "Fe–Fe", "distance_Å": 10.25, "neighbours": 8, "spins": "opposed", "J_meV": 2.1}, {"pair": "Fe–Fe", "distance_Å": 10.25, "neighbours": 16, "spins": "parallel", "J_meV": 1.2}, {"pair": "Fe–Fe", "distance_Å": 11.23, "neighbours": 24, "spins": "67% opposed", "J_meV": 0.7}, {"pair": "Fe–Fe", "distance_Å": 13.75, "neighbours": 4, "spins": "parallel", "J_meV": -1.2}, {"pair": "Fe–Fe", "distance_Å": 13.75, "neighbours": 2, "spins": "opposed", "J_meV": 0.6}, {"pair": "Fe–Fe", "distance_Å": 13.75, "neighbours": 24, "spins": "33% opposed", "J_meV": 0.0}]}, "ground_state": {"method": "r²SCAN", "program": "dft", "energy_above_hull_meV_per_atom": 89, "magnetic_order": "antiferromagnetic"}, "notes_on_the_results": {"notes": ["The state that began with all its spins parallel has lost its moments, and lies 38 meV per spin above this order in r²SCAN, which is far less than parallel spins do in the model. So its spins don't follow the model, and none of these values can be relied on.", "In this calculation it is a metal.", "All of one atom's couplings add up to: Fe +40.0 meV. In such a sum each counts as positive where it favours this order. The model fades them out between 12 and 24 Å, and each sum is of the faded ones, though the chief couplings are given whole. Pairs that the crystal's symmetry relates have different couplings in this order, which no Heisenberg model on a rigid lattice would give. The couplings are therefore averaged, and then add up to: Fe +163 meV. In the model, parallel spins lie 88 meV per spin above this order, with the structure held.", "In the model this order is stable against every small turn, so no spiral, canting or other order lies lower. That is for the averaged couplings. With those that were calculated, a small turn lowers this order's energy markedly, so a canted state or another order may lie lower.", "In a classical Monte Carlo (UppASD) it orders at 533 K, against 631 K in mean field. Moments this small change their size as they turn, which the model leaves out, so the temperatures may be wrong by a factor of two or more.", "Magnons, by UppASD's linear spin-wave theory without anisotropy: their band is 515 meV wide, and long waves travel at 270 km/s in the fastest direction. The long waves' speed in the slowest direction couldn't be settled. The higher magnons would be broadened by the electrons' spin flips. The model holds these small moments at a fixed size, so its magnons may be far off.", "Since the couplings that were calculated leave this order far from stable, neither its ordering temperatures nor its magnons count as values.", "The response is on a k-mesh of 486 points, with a smearing of 0.1 eV.", "A metal's distant couplings converge slowly. In our test on 142 metals of up to 16 atoms, by the force theorem, a k-mesh 1.5 times as fine, with the couplings faded out by 36 Å, changed the mean-field temperature by a median 1%. It changed those stiffnesses and magnon speeds that we would give as values by a median 3%, and one in ten by over 14%, and it reversed the order's stability against small turns in 9 of the metals."]}, "run_times": {"this_property": ["r²SCAN single point (10 atoms, 72 k-points, spin-polarised, light settings): 11 s on 4 vCPUs (AMD EPYC).", "r²SCAN single point with exchange couplings (10 atoms, 486 k-points, spin-polarised): 21 min on 8 vCPUs (Intel Xeon).", "UppASD, classical Heisenberg Monte Carlo temperature scan with the model's ground state and spin waves (2 spins and 618 couplings per cell, supercells of some thousands of spins): 4.8 min on 2 vCPUs (AMD EPYC).", "Together these used 3.0 vCPU-hours."]}}